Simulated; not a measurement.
{"formula": "LaIn3", "space_group": "I4/mmm", "property": "optical response and colour of a metal", "method": {"name": "r²SCAN", "program": "dft", "known_error": "In our tests on 21 metals, its reflectance near 633 nm missed the measured one by 4 percentage points in the median, but by 19 to 28 in copper, TiN and AuAl₂, and in an earlier test by 38 in VN."}, "notes": ["The spectrum is that of independent particles, without local fields or spin–orbit coupling. The free electrons' damping isn't calculated, but taken as 0.1 eV. The transitions between bands are smeared by 0.1 eV, and their lifetimes, which would smooth peaks and dips, are left out.", "A reflectance is a flat surface's at normal incidence, and the colour is that of its mirror reflection in daylight. They and ε are means over polarisations. The film is free-standing and has that mean ε, and the sunlight is AM1.5G. The sphere is far smaller than the wavelength, and a value for a range is a mean over photon energy.", "r²SCAN misplaces the f levels of La, so the transitions from or to them are unreliable.", "The lowest plasmon is taken as the first energy at which ε₁ rises through zero with an ε₂ under 2, or under 5 if that zero is sharp. The strongest peak of energy loss can lie far higher. Over 8 eV ε₁ often grazes zero, so the plasmon can be many eV wide, and another zero could have counted. Its energy hasn't been tested against measurement."], "caution": "The crystal's structure or ground state is in some doubt; see the notes after the results.", "values": {"unscreened_plasma_energy_of_free_electrons_eV": 4.26, "least_unscreened_plasma_energy_over_polarisations_eV": 4.15, "polarisation_of_plasmon_and_onset": "none, as they are those of the mean ε", "lowest_plasmon_eV": 11.74, "interband_onset_eV": null, "reflectance_percent": {"450 nm": 67, "550 nm": 74, "633 nm": 72, "650 nm": 72}, "permittivity_at_633_nm": {"ε1": -17, "ε2": 25}, "interband_ε2": {"0.5 eV": 102, "0.75 eV": 61, "1 eV": 45, "1.25 eV": 36, "1.5 eV": 38, "2 eV": 24, "3 eV": 7.6, "5 eV": 6.5}, "plasmonic_quality_−ε1/ε2_at_633_nm": 0.69, "colour_CIELAB": {"L*": 88, "a*": -3, "b*": 5, "C*": 6}, "sunlight_absorbed_by_an_opaque_piece_percent": 30, "daylight_through_a_10_nm_film_percent": 20, "width_of_hyperbolic_range_eV": 0.0, "absorption_of_a_small_sphere_in_water_um2_per_um3": {"400 to 700 nm": 17, "700 to 1350 nm": 3.5}, "mean_interband_ε2_from_800_to_2500_nm": 51}, "structure": {"cell": {"a": 4.701, "c": 19.857}, "sites": [["La", "4e", 0, 0, 0.1204], ["In", "4c", 0, 0.5, 0], ["In", "4d", 0, 0.5, 0.25], ["In", "4e", 0, 0, 0.373]], "relaxed_in": "r²SCAN", "starting_structure": "a calculated one from the Alexandria database"}, "ground_state": {"method": "r²SCAN", "program": "dft", "energy_above_hull_meV_per_atom": 71, "magnetic_order": "none"}, "notes_on_the_results": {"notes": ["The free electrons' plasma energy is 4.26 eV (4.3 across c and 4.1 along c). With the transitions between bands, the lowest plasmon lies at 11.74 eV, where the mean ε₁ rises through zero and ε₂, with the free electrons' part, is 0.19.", "The mean ε₂ of the transitions between bands is already over 1 at 0.3 eV, the lowest energy that is looked at, so no onset is given. A clear window, in which it stays under 1 just above the plasmon, is looked for only where the plasmon lies under 5 eV.", "The absorption of a small sphere of it in water has no strong, clear peak between 0.5 and 5 eV, but rises to 80 μm² per μm³ by 5 eV. The sphere's plasmon needs ε₁ near −3.5 and a small ε₂.", "The remaining notes are on the crystal's structure and ground state.", "The crystal lies 71 meV per atom above another structure of this formula, one built by analogy with a form of LaAl₃, in space group P6_3/mmc.", "Another structure of this formula, one from the Materials Project in space group Pm-3m, lies 62 meV per atom below the crystal."]}, "run_times": {"this_property": ["r²SCAN single point with independent-particle optics (8 atoms, 243 k-points, 137 bands, k·p interpolation between the k-points): 90 s on 4 vCPUs (Intel Xeon)."]}}